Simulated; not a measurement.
{"formula": "(H3O)LiSO4", "space_group": "Pna2_1", "property": "spin–orbit splittings at the band edges", "method": {"name": "r²SCAN with spin–orbit coupling", "program": "dft", "known_error": "In our tests on 11 semiconductors with no atom heavier than tellurium, r²SCAN's split-off energies were typically 5% under the measured ones (in Carrier and Wei, arXiv:cond-mat/0403409), while its gaps are usually too narrow, and its spin splittings have had only one test against measurement (Sakano et al., arXiv:1205.3005)."}, "notes": ["The bands, and so the gap, were made self-consistent with spin–orbit coupling, with no atom moved.", "The remaining notes are on the crystal's structure and ground state.", "The gap in r²SCAN is typically 20 to 30% too narrow, by our tests."], "structure": {"cell": {"a": 8.425, "b": 8.345, "c": 5.622}, "sites": [["Li", "4a", 0.1989, 0.0825, 0], ["H", "4a", 0.01, 0.1793, 0.4846], ["H", "4a", 0.0926, 0.6471, 0.923], ["H", "4a", 0.1003, 0.3388, 0.3594], ["S", "4a", 0.1891, 0.9361, 0.5024], ["O", "4a", 0.0133, 0.2995, 0.4678], ["O", "4a", 0.0221, 0.9887, 0.5301], ["O", "4a", 0.1984, 0.7753, 0.4032], ["O", "4a", 0.2319, 0.554, 0.8396], ["O", "4a", 0.2322, 0.4427, 0.2392]], "relaxed_in": "r²SCAN", "starting_structure": "a calculated one from the Materials Cloud three-dimensional crystals database, as copied in the data set Massive Atomic Diversity"}, "values": {"r²SCAN_gap_without_the_coupling_eV": 6.46, "r²SCAN_gap_with_the_coupling_eV": 6.46, "valence_top_at": "Γ", "conduction_bottom_at": "Γ", "valence_spin_splitting_meV": 0, "valence_spin_splitting_coefficient_α_eV_Å": "under 0.05", "conduction_spin_splitting_meV": 0, "conduction_spin_splitting_coefficient_α_eV_Å": "under 0.05"}, "ground_state": {"method": "r²SCAN", "program": "dft", "energy_above_hull_meV_per_atom": 10, "magnetic_order": "none"}, "notes_on_the_results": {"notes": ["Without the coupling, neither edge is a threefold level that lies clear of the other bands, so no split-off energy is given.", "Spins at the valence edge: the band's two branches lie within 1 meV of each other. Near Γ they have no splitting that is linear in k, or one with a coefficient under 0.05 eV Å. The fit gives about 0.006, which is too small to be resolved here.", "Spins at the conduction edge: the band's two branches lie within 1 meV of each other. Near Γ they have no splitting that is linear in k, or one with a coefficient under 0.05 eV Å."]}, "run_times": {"this_property": ["r²SCAN+SOC single point with band energies (40 atoms, 24 k-points, with a search for the band edges over many further k-points): 1.7 min on 16 vCPUs (AMD EPYC)."]}}